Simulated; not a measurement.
{"formula": "Ni5Pt", "space_group": "C2/m", "property": "a calculation that gave no result", "of": {"calculation": "small strains"}, "method": {"name": "small strains, for the crystal as relaxed in r²SCAN", "program": "The DFT code for the ground state"}, "notes": ["The remaining notes are on the crystal's structure and ground state.", "r²SCAN can give a metal moments that are too large, or that the real one lacks, and can choose the wrong order."], "structure": {"cell": {"a": 4.385, "b": 7.604, "c": 4.388, "beta": 109.28}, "sites": [["Ni", "2a", 0, 0, 0], ["Ni", "4g", 0, 0.3285, 0], ["Ni", "4h", 0, 0.1664, 0.5], ["Pt", "2d", 0, 0.5, 0.5]], "relaxed_in": "r²SCAN", "starting_structure": "a calculated one from the Alexandria database"}, "ground_state": {"method": "r²SCAN", "program": "dft", "energy_above_hull_meV_per_atom": 8, "magnetic_order": "ferromagnetic"}, "notes_on_the_results": {"notes": ["A strained cell's electrons did not reach self-consistency."]}, "run_times": {"this_calculation": ["r²SCAN relaxation in a fixed cell for the elastic constants, with its SCF unconverged, 9 runs (6 atoms, 15×15×15 k-mesh, spin-polarised): 6.4 to 16 min each on 16 vCPUs (AMD EPYC), summing to 91 min.", "r²SCAN relaxation in a fixed cell for the elastic constants, 2 runs (6 atoms, 15×15×15 k-mesh, spin-polarised, 3 steps): 6.8 to 14 min each on 16 vCPUs (AMD EPYC).", "Together these used 30 vCPU-hours."]}}